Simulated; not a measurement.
{"formula": "VMo3Cr4", "space_group": "Pmmm", "property": "Bader charges", "method": {"name": "r²SCAN, with Bader's analysis of the density", "program": "our DFT code", "known_error": "In our tests on over 100 crystals, our DFT code's and VASP's mean charges of an element differed by 0.01 e in the median, and by about 0.3 e at most, in perchlorates, where our DFT code's match a calculation with all the electrons."}, "notes": ["Sites are numbered by element in the order of the structure's list, and are given only where an element's atoms differ by 0.05 e or more.", "A Bader charge is not an oxidation state: in a salt it's usually smaller, and in an alloy it also counts how the atoms share the space.", "Our own script averages the atoms' charges, and gives any maximum of the density on a bond between two like atoms of a non-metal or metalloid to those atoms.", "Electrons between the atoms, as in an electride, count as an atom's unless the density has a maximum there.", "The remaining notes are on the crystal's structure and ground state.", "r²SCAN puts the magnetic metals Cr, Fe and Co too low in energy beside many of their compounds, so one that has been made can seem unstable, most of all where that element is among its competing phases.", "r²SCAN can give a metal moments that are too large, or that the real one lacks, and can choose the wrong order."], "structure": {"cell": {"a": 2.997, "b": 4.24, "c": 8.464}, "sites": [["V", "1a", 0, 0, 0], ["Mo", "1c", 0, 0, 0.5], ["Mo", "2r", 0, 0.5, 0.2467], ["Cr", "1f", 0.5, 0.5, 0], ["Cr", "1h", 0.5, 0.5, 0.5], ["Cr", "2s", 0.5, 0, 0.2478]], "relaxed_in": "r²SCAN", "starting_structure": "a calculated one from the Alexandria database"}, "values": {"mean_charges_e": {"V": 0.64, "Mo": -0.28, "Cr": 0.05}, "charges_of_unlike_sites_e": {"Mo1": -0.2, "Mo2": -0.31, "Cr1": -0.07, "Cr2": 0.18, "Cr3": 0.04}, "mean_basin_volumes_Å3": {"V": 11.1, "Mo": 16.2, "Cr": 12.0}}, "ground_state": {"method": "r²SCAN", "program": "our DFT code", "energy_above_hull_meV_per_atom": 160, "magnetic_order": "ferrimagnetic"}, "run_times": {"this_property": ["Our DFT code, r²SCAN single point with Bader charges (8 atoms, 840 k-points, spin-polarised): 56 s on 16 vCPUs (Intel Xeon)."]}}